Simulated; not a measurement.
{"step": "Si2H6* → SiH3SiH2* + H*", "covered_by": "F*, 8 in the cell, or 7.8 a nm²", "face": "Ir(111)", "about": "Part of a network of reactions for the thermal atomic layer deposition of Ir on itself. The slab was cut from the crystal at rev-vdW-DF2's lattice (a = 3.859 Å), and is 11.1 Å thick, with its lowest 67% of atoms held. In rev-vdW-DF2's tests of this slab with Cl, CO and an adatom, a finer k-mesh than the energies' moved an energy of adsorption by up to 0.02 eV (1.0%), a wider cell (where the site was the same) by 0.05 eV (2.3%), and more held layers by 0.06 eV (2.9%), where the percentages are of those energies' mean size.", "method": "Plane-wave PAW DFT in our DFT code. rev-vdW-DF2 made the structures and vibrations, from starts that learned potentials proposed, and r²SCAN+rVV10, optB88-vdW and RPBE are single points on those structures. optB88-vdW is close kin to rev-vdW-DF2, so their agreement shows little. RPBE has no dispersion, so it binds large fragments too weakly, to the slab and to each other. A star marks what is adsorbed. Energies are electronic, with no zero-point energy unless they say so. PET-MAD ran with D3 dispersion. The slab is Ir96, with its lowest 64 atoms held, in a cell of 1.03 nm² by 30 Å, with a dipole correction. Its k-mesh is 2×2 shifted for structures and 3×3 shifted for energies, which are extrapolated from a Gaussian smearing of 0.2 eV. Each energy had a search for lower electronic states. rev-vdW-DF2's also tested for a magnet, and the other methods have spin only where it found one. In a bond or a structure the slab's atoms are marked (s) and the layer's (l), and z is from the slab's highest atom under the layer alone. Atoms count as bonded within 1.22 times the sum of their covalent radii plus 0.1 Å, and hollows of different stacking aren't told apart. Wavenumbers are with the slab held still, so by the reduced mass the stretch of a bond to one of its atoms is too low, by up to about half where that atom is much the lighter. The layer is held still too, so the stretch of a heavy atom's bond to one of its light atoms can be several times too low. The layer's copies are spectators, and whatever the equation names is added to them. Every structure has that same count, which stay whole on the slab but are arranged anew, and its energy is taken against the layer alone, as its own search arranged it, which needn't be the lowest way. What is added can squeeze the spectators into the rest of a small cell, which can cost more than on a wide face at this coverage. Only a metal atom that is added, bare or in a complex, may bond to spectators, and not if one of its ligands is their like. Any other bond to one counts as another species, and so as another step. Whether such a layer would form, or last at a process's temperature, isn't tested here. Each reactant and product is at its lowest found, in a cell of its own with the whole layer. But Si2H6* was sought by landing the free molecule, so a lower form may lie behind a barrier. A path may pass through such a form, and the values still count from the given one.", "the_layer_alone_in_rev-vdW-DF2": {"copies_by_their_bonds": {"F to 1 Ir": 8}}, "search": "The learned potential PET-MAD began 36 scans and 80 guesses with the bonds half made, tried tops in 48 further arrangements of the spectators, and refined the lowest. DFT tried 1 of its lowest paths, and a lower one may exist. Moves between sites, of the spectators too, are taken to be faster than the step.", "known_errors": ["Against 15 barriers of small molecules on Ru, Rh, Ir and NiAl, derived from measurements (three are those of functionals that match molecular beams, one of them RPBE), the mean absolute error was 0.41 eV (46% of the mean size) in rev-vdW-DF2, 0.50 (55%) in r²SCAN+rVV10, 0.35 (39%) in optB88-vdW and 0.16 (18%) in RPBE. On average rev-vdW-DF2 put the 7 from the gas 0.56 eV (77%) too low, the 5 splittings on the surface 0.29 eV (31%) too low and the 3 recombinations 0.28 eV (22%) too high. In rev-vdW-DF2, 29 differences between them of over 0.2 eV (0.87 on average) were 58% off, and 86% had the right sign. So rev-vdW-DF2 missed our pass mark (0.2 eV and 25%, with differences under 50% off and 85% right in sign). RPBE met it. Trends between faces are barely tested. No measured case had a halogen, a precursor or a large ligand, or was on Mo or a silicide.", "That check is of clean faces. Among spectators only two values were checked, water's binding among O on Ru and CO's barrier to burning among O on Rh (with 0.44 of a layer, against the measured 0.5), and the mean absolute error was 0.18 eV (20% of the mean size) in rev-vdW-DF2, 0.33 (37%) in r²SCAN+rVV10, 0.18 (21%) in optB88-vdW and 0.27 (30%) in RPBE. These are too few for a pass.", "A lower arrangement may exist. A fragment that is no step's reactant has seldom had such a start.", "Of 161 random states and tops on covered faces, a search twice as long from another seed found one lower by over 0.1 eV for 29 (18%), by 1.12 eV at most, and only a higher one for 25. It found one for 1 of the 2 that had none.", "In 14 random cases with no spin in the narrower cells, VASP's r²SCAN+rVV10 gave the saddles' heights over their two ends within 0.008 eV of this program's on average (1.0% of their mean size), and 0.04 eV at worst."], "outcome": "In DFT a rough band between a minimum of the reactants and one of the products showed no saddle above both, so the top is the highest minimum on it.", "top_above_the_free_molecule_eV": {"covered": {"rev-vdW-DF2": -1.0, "r²SCAN+rVV10": -1.33, "optB88-vdW": -1.06, "RPBE": -0.07, "range": "1.26 eV, 146% of their mean size (0.33 eV without RPBE)", "signs": "agree"}}, "in_rev-vdW-DF2": {"apart": {"H*": "H to 1 Ir"}, "along_the_path": {"before": {"eV_against_the_top_on_the_structures_mesh": 0.0, "parting_Si1–H3_Å": 1.68, "bonded": "Si to 1 Ir; H to 1 Ir"}, "top": {"eV_against_the_top_on_the_structures_mesh": 0.0, "parting_Si1–H3_Å": 1.68, "bonded": "Si to 1 Ir; H to 1 Ir"}, "after": {"eV_against_the_top_on_the_structures_mesh": -2.38, "parting_Si1–H3_Å": 2.1, "bonded": "Si to 3 Ir; H to 1 Ir (×3)"}}, "at_the_top": {"bonds_to_the_slab_Å": {"Si1–Ir(s)": [2.65], "H3–Ir(s)": [1.67]}, "own_bonds_Å": {"Si1–H2": 1.49, "Si1–H3": 1.68, "Si1–H4": 1.49, "Si1–Si5": 2.38, "Si5–H6": 1.5, "Si5–H7": 1.48, "Si5–H8": 1.48}, "bader_charge_e": 0.57, "bader_charges_e": {"Si1": 1.73, "H2": -0.59, "H3": -0.31, "H4": -0.59, "Si5": 2.17, "H6": -0.63, "H7": -0.61, "H8": -0.61}, "work_function_eV": {"the_layer_alone": 7.64, "with_it": 6.66}, "wavenumbers_cm-1": "24 67 100 109 172 181 376 408 448 471 561 641 678 802 833 904 907 1207 1671 2112 2120 2152 2198 2222", "to_the_nearest_spectators_Å": ["Si1–F(l) 2.78", "Si5–F(l) 2.94", "Si1–F(l) 3.08"], "structure_Å": "Si1 0.00 0.00 2.70; H2 -1.49 -0.03 2.80; H3 0.61 -1.08 1.56; H4 0.67 1.33 2.77; Si5 0.91 -1.47 4.33; H6 0.49 -0.71 5.56; H7 2.39 -1.54 4.26; H8 0.24 -2.79 4.31; Ir(s) 0.22 -0.40 0.09; F(l) -1.45 2.23 1.90; F(l) 1.71 -2.97 1.93; F(l) 2.96 -0.32 1.94"}}, "notes": ["SiH3SiH2* has no energy on this layer, as no state was found in which both stay whole, with no bond between them that would count as another species.", "In rev-vdW-DF2 the minimum just before the top lies 0.77 eV below the lowest state that the reactant's own search found, so no energy or rate is taken from that state.", "Past the top further bonds part, to give SiH3Si* + 3 H*, so the path doesn't end at the equation's products."], "run_times": ["a search for a fragment's layers with the learned potential PET-MAD (118 atoms): 2,085 s on 16 vCPUs (AMD EPYC).", "anneals by molecular dynamics, and relaxations with a learned potential, and not DFT (104 atoms): 139 s on one shared H100.", "relaxations with a learned potential, and not DFT (104 atoms): 1 s on one shared H100.", "rev-vdW-DF2 relaxation of a slab in our DFT code, 4 runs (104 atoms): 63 to 92 s each on 16 vCPUs (AMD EPYC).", "rev-vdW-DF2 single point on a slab in our DFT code, with a search for lower electronic states, 4 runs (104 to 112 atoms): 86 to 1,629 s each on 16 vCPUs (AMD EPYC, Intel Xeon).", "a search for a fragment's poses with the learned potential PET-MAD (104 atoms): 441 s on 16 vCPUs (AMD EPYC).", "a search for a fragment's poses among spectators with the learned potential PET-MAD (112 atoms): 859 s on 16 vCPUs (AMD EPYC).", "a search for a step's saddles with the learned potential PET-MAD (112 atoms): 3,417 s on 16 vCPUs (AMD EPYC).", "rev-vdW-DF2 search for a saddle and its ends in our DFT code, with the learned potential PET-MAD choosing the steps (112 atoms): 13,486 s on 16 vCPUs (Intel Xeon).", "r²SCAN+rVV10 single point on a slab in our DFT code, with a search for lower electronic states, 2 runs (104 to 112 atoms): 298 to 977 s each on 16 vCPUs (AMD EPYC, Intel Xeon).", "optB88-vdW single point on a slab in our DFT code, with a search for lower electronic states, 2 runs (104 to 112 atoms): 108 to 113 s each on 16 vCPUs (AMD EPYC, Intel Xeon).", "RPBE single point on a slab in our DFT code, with a search for lower electronic states, 2 runs (104 to 112 atoms): 62 to 90 s each on 16 vCPUs (AMD EPYC, Intel Xeon).", "rev-vdW-DF2 force constants of an adsorbate by finite differences in our DFT code, 2 runs (112 atoms): 655 to 768 s each on 16 vCPUs (AMD EPYC)."]}